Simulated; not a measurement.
{"formula": "Tl3MnSn2Te6", "space_group": "C2/m", "property": "relaxed structure and formation energy", "method": {"name": "r²SCAN+rVV10", "program": "our DFT code"}, "notes": ["A learned potential took the relaxation's first steps, and DFT finished it. No distortion of lower symmetry was looked for, except any that an order of spins or orbitals brings, so the crystal may be unstable against one.", "The values with spin–orbit coupling rest on a further run, with no atom moved and the spins started along c. All the others leave it out. In our tests on six compounds, our DFT code and VASP differed by 0.01 eV per atom on average in the coupling's effect on the formation energy.", "The hull is built from a list of measured and predicted phases of these elements, in the same method. Most of those were relaxed by a learned potential and then loosely by DFT, which in a few left the potential's cell as it was.", "In our tests the cohesive energies of 22 transition metals missed by 0.4 eV per atom on average, and a compound carries its elements' errors in proportion.", "Without spin–orbit coupling, which lowers free atoms of Tl, Pb, Bi and Po, the cohesive energy is too high.", "The states at the Fermi level are averaged over about 0.1 eV.", "A label such as Tl1 counts that element's sites, in the structure's order.", "Our list of phases has no other structure of this formula, so none was compared.", "r²SCAN+rVV10 can give a metal moments that are too large, or that the real one lacks, and can choose the wrong order."], "values": {"formation_energy_eV_per_atom": -0.334, "energy_above_hull_meV_per_atom": 28, "cohesive_energy_eV_per_atom": 3.04, "band_gap_eV": 0.0, "states_at_fermi_level_per_eV_per_atom": 0.51, "unenhanced_sommerfeld_coefficient_mJ_per_K2_per_mol_of_atoms": 1.2, "density_g_per_cm3": 7.49, "volume_Å3_per_atom": 30.86, "magnetic_order": "ferromagnetic", "kind_of_order_is_decided_in_this_method": true, "net_moment_μB_per_formula_unit": 3.92, "formation_energy_with_spin_orbit_eV_per_atom": -0.309, "band_gap_with_spin_orbit_eV": 0.0, "states_at_fermi_level_with_spin_orbit_per_eV_per_atom": 0.5, "dimensions_of_bonding": 3, "is_polar": false, "nearest_neighbours_Å": {"Mn–Te": 2.87, "Sn–Te": 3.04, "Tl–Te": 3.28}, "neighbours": {"Tl1": "6 Te (4 at 3.28 and 2 at 3.38 Å) [TlTe₆ octahedron, angles 77 to 103°]", "Tl2": "6 Te (2 at 3.28 and 4 at 3.33 Å) [TlTe₆ octahedron, angles 77 to 101°]", "Mn": "6 Te (4 at 2.87 and 2 at 2.91 Å) [MnTe₆ octahedron]", "Sn": "6 Te (4 at 3.04 and 2 at 3.05 Å) [SnTe₆ octahedron, angles 82 to 94°]", "Te1": "1 Mn at 2.91 Å, 2 Sn at 3.04 Å and 3 Tl (2 at 3.33 and 1 at 3.38 Å)", "Te2": "1 Mn at 2.87 Å, 2 Sn at 3.04 and 3.05 Å and 3 Tl (2 at 3.28 and 1 at 3.33 Å)"}, "lowest_mixture_of_other_formulas": [{"formula": "Tl2MnSnTe4", "space_group": "I-42m", "share_of_atoms": 0.667, "formation_energy_eV_per_atom": -0.387, "structure_is_from": "the Materials Project"}, {"formula": "Tl2SnTe3", "space_group": "Pnma", "share_of_atoms": 0.214, "formation_energy_eV_per_atom": -0.316, "structure_is_from": "the Materials Project"}, {"formula": "TlSn4Te5", "space_group": "R-3m", "share_of_atoms": 0.119, "formation_energy_eV_per_atom": -0.299, "structure_is_from": "OQMD"}], "energy_above_that_mixture_meV_per_atom": 28}, "structure": {"cell": {"a": 7.495, "b": 12.936, "c": 8.036, "beta": 108.09}, "sites": [["Tl", "2a", 0, 0, 0], ["Tl", "4g", 0, 0.3233, 0], ["Mn", "2d", 0, 0.5, 0.5], ["Sn", "4h", 0, 0.1643, 0.5], ["Te", "4i", 0.2564, 0, 0.7199], ["Te", "8j", 0.2286, 0.3417, 0.7132]], "relaxed_in": "r²SCAN+rVV10", "before_relaxation": {"source": "a calculated one from the Alexandria database", "space_group": "C2/m", "cell": {"a": 7.543, "b": 12.994, "c": 8.211, "beta": 107.67}, "sites": [["Tl", "2a", 0, 0, 0], ["Tl", "4g", 0, 0.3191, 0], ["Mn", "2d", 0, 0.5, 0.5], ["Sn", "4h", 0, 0.164, 0.5], ["Te", "4i", 0.2701, 0, 0.7144], ["Te", "8j", 0.2167, 0.3497, 0.7028]]}}, "notes_on_the_results": {"notes": ["Through its 6 Te, each Tl shares edges with 6 Tl, 2 Mn and 4 Sn, and corners with 2 Mn and 4 Sn. Through its 6 Te, Mn shares edges with 6 Tl and 6 Sn, and corners with 6 Tl. Through its 6 Te, Sn shares edges with 6 Tl, 3 Mn and 3 Sn, and corners with 6 Tl.", "The formation energy is relative to hcp Tl, antiferromagnetic δ-Mn (lower in r²SCAN+rVV10 than its usual form), grey Sn and trigonal Te."], "on_the_method": {"known_error": "On compounds with a large volume per atom in our tests, it missed measured formation enthalpies by 0.06 eV per atom and volumes by 1.7% on average. Its competing phases and elements may have used any of our builds. Put on one zero, their energies agreed within 0.13 meV per atom in nine of ten, but about one magnetic run in fifty ended in another state."}}, "run_times": {"relaxation_and_ground_state": ["The learned potential PET-OMat, first guess at the structure, which DFT may not use (12 atoms): 8 s on 4 vCPUs (AMD EPYC).", "Our DFT code, r²SCAN+rVV10 single point (12 atoms, 3×3×3 k-mesh, spin-polarised): 26 s on 4 vCPUs (Intel Xeon).", "Our DFT code, r²SCAN+rVV10 single point, 14 runs (spin-polarised): from 15 s (24 atoms, 80 k-points, light settings) to 75 s (48 atoms, 42 k-points, light settings) on 16 vCPUs, summing to 8.4 min.", "Our DFT code, r²SCAN+rVV10 relaxation, 7 runs (spin-polarised): from 68 s (12 atoms, 5×5×5 k-mesh, 7 steps) to 2.3 min (24 atoms, 147 k-points, 4 steps) on 16 vCPUs, summing to 12 min.", "Our DFT code, r²SCAN+rVV10 single point with band energies (12 atoms, 294 k-points, bands at 185 k-points, spin-polarised): 93 s on 16 vCPUs (Intel Xeon).", "Our DFT code, r²SCAN+rVV10 single point with density of states (12 atoms, 63 k-points, 504-point k-mesh for the density of states, spin-polarised): 47 s on 16 vCPUs (Intel Xeon).", "Our DFT code, r²SCAN+rVV10+SOC single point with density of states (12 atoms, 63 k-points, 504-point k-mesh for the density of states): 2.1 min on 16 vCPUs (Intel Xeon).", "Together these used 6.6 vCPU-hours."]}}